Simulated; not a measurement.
{"formula": "HfNbMnFe", "space_group": "P4mm", "property": "relaxed structure and formation energy", "method": {"name": "r²SCAN", "program": "dft", "known_error": "On magnetic metals in our tests, it missed measured formation enthalpies by 0.08 eV per atom and volumes by 2% on average. Its competing phases and elements may have used any of our builds. Put on one zero, their energies agreed within 0.13 meV per atom in nine of ten, but about one magnetic run in fifty ended in another state."}, "notes": ["A learned potential took the relaxation's first steps, and DFT finished it. No distortion of lower symmetry was looked for, except any that an order of spins or orbitals brings, so the crystal may be unstable against one.", "The values with spin–orbit coupling rest on a further run, with no atom moved and the spins started along c. All the others leave it out.", "The hull is built from a list of measured and predicted phases of these elements, in the same method. Most of those were relaxed by a learned potential and then loosely by DFT, which in a few left the potential's cell as it was.", "In our tests the cohesive energies of 22 transition metals missed by 0.4 eV per atom on average, and a compound carries its elements' errors in proportion.", "The states at the Fermi level are averaged over about 0.1 eV.", "Our list of phases has no other structure of this formula, so none was compared.", "r²SCAN puts the magnetic metals Cr, Fe and Co too low in energy beside many of their compounds, so one that has been made can seem unstable, most of all where that element is among its competing phases. In our tests, the formation energies of CoSb, Co₂P, Zr₂Co, HfCo₂, FeGe, FeSi and Cr₃Si lay about 0.1 to 0.2 eV per atom above measured ones, but those of Pt's alloys with Cr or Fe (CrPt₃, FePt, FePt₃ and Fe₃Pt) lay about as far below.", "r²SCAN can give a metal moments that are too large, or that the real one lacks, and can choose the wrong order."], "values": {"formation_energy_eV_per_atom": -0.024, "energy_above_hull_meV_per_atom": 144, "cohesive_energy_eV_per_atom": 5.2, "band_gap_eV": 0.0, "states_at_fermi_level_per_eV_per_atom": 0.27, "unenhanced_sommerfeld_coefficient_mJ_per_K2_per_mol_of_atoms": 0.65, "density_g_per_cm3": 10.68, "volume_Å3_per_atom": 14.86, "magnetic_order": "antiferromagnetic", "kind_of_order_is_decided_in_this_method": true, "net_moment_μB_per_formula_unit": 0.0, "formation_energy_with_spin_orbit_eV_per_atom": -0.032, "band_gap_with_spin_orbit_eV": 0.0, "states_at_fermi_level_with_spin_orbit_per_eV_per_atom": 0.28, "dimensions_of_bonding": 3, "is_polar": true, "nearest_neighbours_Å": {"Nb–Mn": 2.63, "Nb–Fe": 2.65, "Hf–Fe": 2.72}, "neighbours": {"Hf": "4 Fe at 2.72 Å, 4 Mn at 2.73 Å, 2 Nb at 3.07 and 3.11 Å and 4 Hf at 3.10 Å", "Nb": "4 Mn at 2.63 Å, 4 Fe at 2.65 Å, 2 Hf at 3.07 and 3.11 Å and 4 Nb at 3.10 Å", "Mn": "4 Nb at 2.63 Å, 4 Hf at 2.73 Å, 1 Fe at 2.95 Å and 4 Mn at 3.10 Å", "Fe": "4 Nb at 2.65 Å, 4 Hf at 2.72 Å, 1 Mn at 2.95 Å and 4 Fe at 3.10 Å"}, "lowest_mixture_of_other_formulas": [{"formula": "HfFe2", "space_group": "Fd-3m", "share_of_atoms": 0.375, "formation_energy_eV_per_atom": -0.256, "structure_is_from": "the Materials Project"}, {"formula": "HfMn2", "space_group": "P6_3/mmc", "share_of_atoms": 0.375, "formation_energy_eV_per_atom": -0.192, "structure_is_from": "the Materials Project"}, {"formula": "Nb", "share_of_atoms": 0.25}], "energy_above_that_mixture_meV_per_atom": 144}, "structure": {"cell": {"a": 3.101, "c": 6.18}, "sites": [["Hf", "1a", 0, 0, 0], ["Nb", "1a", 0, 0, 0.4971], ["Mn", "1b", 0.5, 0.5, 0.2625], ["Fe", "1b", 0.5, 0.5, 0.7392]], "relaxed_in": "r²SCAN", "before_relaxation": {"source": "a calculated one from the Alexandria database", "space_group": "P4mm", "cell": {"a": 3.105, "c": 6.201}, "sites": [["Hf", "1a", 0, 0, 0], ["Nb", "1a", 0, 0, 0.4977], ["Mn", "1b", 0.5, 0.5, 0.2616], ["Fe", "1b", 0.5, 0.5, 0.7416]]}}, "notes_on_the_results": {"notes": ["The formation energy is relative to hcp Hf, bcc Nb, antiferromagnetic δ-Mn (lower in r²SCAN than its usual form) and ferromagnetic bcc Fe.", "Its electrons could fill whole bands, but these overlap the next by at least 0.85 eV."]}, "run_times": {"relaxation_and_ground_state": ["The learned potential PET-OMat, first guess at the structure, which DFT may not use (4 atoms): 9 s on 4 vCPUs (Intel Xeon).", "r²SCAN single point, 20 runs: from 8 s (4 atoms, 810 k-points, light settings) to 43 s (8 atoms, 400 k-points, spin-polarised, light settings) on 4 vCPUs (AMD EPYC), summing to 7.7 min.", "r²SCAN single point, 2 runs (spin-polarised): 30 s (8 atoms, 1,800 k-points) and 75 s (16 atoms, 250 k-points, light settings) on 16 vCPUs (AMD EPYC).", "r²SCAN relaxation, 2 runs (4 atoms, spin-polarised): 24 s (512 k-points, 7 steps) and 28 s (576 k-points, 6 steps) on 4 vCPUs (AMD EPYC).", "r²SCAN relaxation, 4 runs (spin-polarised, 5 steps): from 31 s (4 atoms, 3,600 k-points) to 41 s (8 atoms, 1,800 k-points) on 16 vCPUs (AMD EPYC), summing to 2.3 min.", "r²SCAN single point, 2 runs (4 atoms, spin-polarised, light settings): 31 s (648 k-points) and 36 s (720 k-points) on 4 vCPUs (AMD EPYC).", "r²SCAN single point with band energies (8 atoms, 1,800 k-points, bands at 198 k-points, spin-polarised): 46 s on 16 vCPUs (AMD EPYC).", "r²SCAN single point with density of states (8 atoms, 200 k-points, 1,600-point k-mesh for the density of states, spin-polarised): 16 s on 16 vCPUs (AMD EPYC).", "r²SCAN+SOC single point with density of states (8 atoms, 200 k-points, 1,600-point k-mesh for the density of states): 43 s on 16 vCPUs (AMD EPYC).", "Together these used 2.2 vCPU-hours."]}}